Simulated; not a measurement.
{"material": "amorphous SiO₂/largely crystalline HfO₂ with an oxide layer of 50% La and 50% Nb, at 10.9×10¹⁴ cations/cm²", "family": "thinner and thicker dipole layers between amorphous silica and largely crystalline hafnia", "design": {"dopant": "La", "codopant": "Nb", "share": 50, "cations": 12}, "added_cations_1e14_per_cm2": {"La": 5.44, "Nb": 5.44}, "method": "Learned potentials made this structure. NEP89 quenched the two films, and PET-MAD relaxed them, and then, with every mass set to 25 u, melted the middle of the stack at 5000 K, held it at 3200 K for 4.5 ps, cooled it to 1400 K in 9 ps and then to 100 K, and relaxed it. r²SCAN at 500 eV (PAW, Γ point, dipole correction) then relaxed it for up to 12 steps, towards 0.12 eV/Å. Atoms tagged 0 stayed where the potentials put them, and those tagged 2 moved as one body. The undoped stacks' and crystalline oxides' values were calculated beforehand in the DFT code, with the same PAW files. A threshold shift is the vacuum step of a blank, which is the same stack with a layer of HfO₂, less this stack's. The blank's layer has as many cations as this one. What HSE06 adds to the blank is taken from a blank with eight. No cell was tested for whether bonds still join the silica to the hafnia.", "check_against_measurements": "At this dose the method failed its check. With La, Al and Y, mean shifts from the blank were 0.37 V off, where predicting no shift gives 0.29, though the three came out in the measured order. From the stack with no layer, which wasn't the check's zero, they were 0.20 V off. The measured values were interpolated or scaled from other doses, and the other elements and quantities are unchecked at this one. Measured with La alone, in other stacks: −55 mV for each 10¹⁴/cm² (Suarez-Segovia et al., IEEE Electron Device Letters), and −0.35 V from a cap of unknown dose (Sato et al., VLSI Symposium 2008). No measured shift was compared for Nb.", "limits": "There is no silicon channel, gate metal or fixed charge, and the layer was put at the interface by hand. The potentials have no explicit long-range electrostatics. PET-MAD's energies favour large dipoles more than r²SCAN's do, so it probably exaggerates differences between layers. The slab's free faces can set its gap. The melt's height is fixed by an assumed volume for each oxide, which the added thickness mostly repeats.", "note": "This is one small glass. Its step scatters from glass to glass by 0.6 to 1.2 V, depending on the layer, so only the mean of many is a prediction. A state's shares are as the DFT code divides it among the atoms, and another division would give other shares.", "zero_of_the_shifts": "The blank only adds HfO₂ to HfO₂, which should shift nothing, yet its vacuum step lies 0.41 ± 0.05 V from that of the stack with no layer, for an unknown cause. So the zero of these shifts is unsure by about that much, and those from the blank were mostly more negative than the measured ones.", "threshold_shift_of_all_cells_V": {"mean": -0.447, "standard_error": 0.075, "cells": 128, "mean_from_the_stack_with_no_layer": -0.037}, "r2SCAN": {"vacuum_step_hafnia_less_silica_eV": -1.461, "slab_gap_eV": 3.226, "highest_filled_state_shares": {"O": 0.94, "Si": 0.05, "Hf": 0.0, "Nb": 0.0, "La": 0.01}, "lowest_empty_state_shares": {"O": 0.31, "Si": 0.0, "Hf": 0.07, "Nb": 0.61, "La": 0.0}, "threshold_shift_V": -0.563, "largest_force_left_eV_per_angstrom": 0.291, "dopants": {"La": {"effective_coordination_number": 6.01, "oxygen_bond_angstrom": 2.446, "share_of_its_oxygens_on_Si": 0.56, "share_of_its_oxygens_on_Hf": 0.31}, "Nb": {"effective_coordination_number": 4.81, "oxygen_bond_angstrom": 1.932, "share_of_its_oxygens_on_Si": 0.08, "share_of_its_oxygens_on_Hf": 0.6}}, "Si_O_Si_bridges": 40, "oxygens_on_one_Si": 16, "O_O_bonds": 0}, "structure_from_the_learned_potentials": {"cell_angstrom": [10.5, 10.5, 31.0], "elements": "O Si Si Si O O O Si O O O O O O O Si O O Si Si O O Si O O Si O O Si O Si O Si O Si O O O Si O O O O O Si Si O O O Si O O O O Si O O Si O O O O O Si O Si O Si Si Si O O O O O Hf O Hf O O Hf Hf Hf Hf Hf O O O Hf O O O O Hf O Hf O O O O O O O O O O O O O Hf O Hf Hf O Hf Hf O O O O Hf Hf O O O Hf O O Hf O Hf Hf Hf O O O Hf O O O O Hf O O Nb O O O O O O La O O O O Nb O O La O Nb O La O O Nb Nb O O Nb O O O La O La La O O", "tags": "111010100110101011000100100011101000011111101111011010101000010100111010111121111111212121222221221212221222122122211111211122211122221122122121111111111111111111111111111111111111", "positions_angstrom": [[4.924, 7.839, 22.299], [6.29, 9.905, 10.152], [3.782, 4.424, 15.218], [6.634, 8.382, 7.315], [6.432, 3.947, 13.256], [3.826, 2.789, 8.63], [5.991, 0.928, 10.42], [9.465, 2.589, 8.083], [0.504, 2.255, 7.619], [7.564, 9.508, 11.165], [1.985, 6.984, 9.781], [0.215, 10.23, 7.576], [5.437, 8.451, 15.113], [9.564, 5.928, 5.895], [1.84, 0.203, 12.367], [0.152, 10.073, 5.941], [9.816, 4.883, 16.801], [7.318, 5.149, 11.054], [8.408, 1.641, 5.646], [4.251, 2.934, 7.09], [5.741, 6.997, 7.317], [1.658, 7.617, 14.223], [5.97, 5.375, 7.238], [7.142, 5.053, 6.174], [5.04, 6.394, 10.362], [5.689, 0.572, 5.908], [8.088, 7.968, 6.772], [10.138, 7.206, 8.206], [9.58, 2.281, 11.267], [1.936, 5.754, 12.313], [5.952, 5.07, 10.197], [8.391, 1.663, 7.281], [3.588, 3.302, 10.106], [6.766, 9.087, 8.757], [2.854, 0.858, 5.954], [1.548, 0.157, 5.282], [4.211, 0.313, 5.238], [1.342, 0.749, 9.776], [0.374, 7.322, 9.623], [4.708, 3.548, 18.291], [4.989, 3.85, 10.728], [6.618, 5.261, 20.146], [2.406, 4.389, 10.101], [4.683, 4.481, 6.791], [8.149, 7.462, 17.102], [2.702, 6.765, 13.341], [5.003, 9.017, 10.658], [9.273, 2.357, 9.674], [3.076, 2.492, 6.029], [7.745, 4.472, 12.53], [0.027, 5.838, 10.463], [6.43, 4.784, 8.674], [10.3, 8.467, 10.532], [9.149, 4.119, 7.686], [5.005, 7.634, 11.456], [2.651, 0.53, 7.564], [5.24, 4.702, 15.988], [9.586, 7.378, 6.672], [9.504, 0.503, 5.247], [8.792, 3.213, 5.247], [6.974, 1.133, 5.057], [3.195, 2.089, 11.114], [6.045, 9.573, 6.402], [1.746, 1.302, 11.246], [5.433, 1.809, 6.945], [8.686, 4.574, 6.192], [9.182, 0.883, 11.96], [8.062, 10.33, 12.519], [1.655, 5.659, 10.728], [1.196, 0.878, 8.198], [6.882, 0.439, 13.39], [10.424, 8.464, 5.775], [8.484, 2.581, 22.316], [5.075, 10.31, 21.537], [10.168, 2.51, 20.31], [8.397, 6.574, 20.49], [10.191, 1.219, 24.127], [2.665, 4.106, 18.42], [6.578, 7.745, 20.417], [8.413, 5.118, 22.041], [8.037, 0.203, 17.413], [10.1, 3.947, 21.8], [10.247, 9.078, 21.82], [6.657, 9.141, 21.882], [6.691, 4.998, 25.516], [3.349, 5.148, 20.206], [4.942, 8.95, 25.88], [6.895, 2.552, 20.379], [4.942, 7.582, 24.41], [1.309, 5.097, 21.745], [3.187, 3.748, 23.93], [6.691, 6.466, 24.121], [10.194, 3.747, 23.933], [10.19, 4.996, 25.519], [3.189, 1.218, 24.125], [8.509, 1.267, 20.657], [4.938, 3.701, 25.881], [1.444, 8.947, 25.882], [8.582, 7.07, 18.59], [10.19, 6.466, 24.126], [1.916, 10.479, 16.247], [1.443, 3.7, 25.893], [1.44, 0.889, 25.942], [8.441, 0.893, 25.941], [3.807, 3.195, 14.261], [8.437, 6.145, 25.94], [6.698, 3.745, 23.933], [4.942, 0.891, 25.934], [10.306, 7.546, 20.468], [4.941, 2.332, 24.409], [6.698, 8.995, 23.927], [1.34, 1.184, 20.542], [1.44, 7.581, 24.407], [1.44, 6.143, 25.94], [8.442, 7.584, 24.408], [1.598, 6.579, 20.43], [1.536, 10.341, 22.03], [9.217, 1.973, 17.736], [8.266, 10.35, 22.022], [7.06, 6.296, 16.69], [10.191, 10.244, 25.513], [3.267, 9.211, 21.764], [1.544, 7.86, 22.243], [9.382, 7.52, 16.072], [3.193, 6.467, 24.125], [6.693, 10.247, 25.512], [10.193, 8.996, 23.926], [4.272, 0.451, 14.496], [6.69, 3.927, 21.807], [8.465, 7.841, 22.222], [1.44, 2.334, 24.416], [8.443, 2.336, 24.414], [3.19, 10.243, 25.512], [8.446, 3.701, 25.891], [7.325, 0.263, 19.313], [10.137, 10.462, 20.348], [3.19, 4.996, 25.517], [6.694, 1.218, 24.122], [7.613, 3.981, 18.055], [4.943, 6.144, 25.943], [8.444, 8.95, 25.883], [3.174, 3.817, 21.798], [3.19, 8.995, 23.925], [4.422, 10.239, 17.484], [2.576, 9.873, 17.935], [9.79, 10.372, 16.476], [4.988, 6.312, 18.594], [3.694, 7.626, 12.412], [3.017, 10.327, 19.928], [1.458, 2.576, 22.248], [1.964, 8.191, 17.901], [0.641, 9.941, 14.055], [1.288, 0.706, 18.501], [0.964, 3.098, 17.834], [6.67, 0.92, 16.251], [7.362, 8.884, 17.09], [5.319, 10.162, 15.673], [4.97, 5.217, 22.032], [8.362, 5.701, 13.378], [0.882, 6.602, 16.407], [4.853, 2.676, 22.156], [5.997, 4.92, 17.802], [8.843, 3.402, 12.117], [8.685, 7.393, 11.755], [6.305, 7.399, 12.372], [0.488, 1.809, 15.009], [5.003, 6.493, 20.599], [0.442, 1.384, 16.734], [1.424, 5.671, 18.625], [0.663, 2.482, 11.524], [9.564, 3.891, 18.234], [9.636, 4.916, 19.887], [2.818, 2.644, 20.035], [3.35, 7.68, 20.367], [5.062, 1.36, 19.661], [2.699, 4.608, 16.425], [6.265, 6.363, 14.485], [5.192, 1.932, 12.773], [3.655, 5.864, 14.345], [8.983, 9.212, 13.286]]}, "structure_after_r2SCAN": {"cell_angstrom": [10.5, 10.5, 31.0], "elements": "O Si Si Si O O O Si O O O O O O O Si O O Si Si O O Si O O Si O O Si O Si O Si O Si O O O Si O O O O O Si Si O O O Si O O O O Si O O Si O O O O O Si O Si O Si Si Si O O O O O Hf O Hf O O Hf Hf Hf Hf Hf O O O Hf O O O O Hf O Hf O O O O O O O O O O O O O Hf O Hf Hf O Hf Hf O O O O Hf Hf O O O Hf O O Hf O Hf Hf Hf O O O Hf O O O O Hf O O Nb O O O O O O La O O O O Nb O O La O Nb O La O O Nb Nb O O Nb O O O La O La La O O", "tags": "111010100110101011000100100011101000011111101111011010101000010100111010111121111111212121222221221212221222122122211111211122211122221122122121111111111111111111111111111111111111", "positions_angstrom": [[5.4, 7.521, 22.228], [6.303, 9.865, 10.167], [3.966, 4.242, 15.142], [6.634, 8.382, 7.315], [6.578, 3.738, 13.189], [3.826, 2.789, 8.63], [6.006, 0.888, 10.462], [9.465, 2.589, 8.083], [0.504, 2.255, 7.619], [7.562, 9.466, 11.194], [2.033, 6.89, 9.727], [0.215, 10.23, 7.576], [5.509, 8.29, 15.031], [9.564, 5.928, 5.895], [1.888, -0.012, 12.325], [0.152, 10.073, 5.941], [10.152, 4.622, 16.713], [7.312, 5.07, 11.025], [8.408, 1.641, 5.646], [4.251, 2.934, 7.09], [5.741, 6.997, 7.317], [1.789, 7.397, 14.261], [5.97, 5.375, 7.238], [7.142, 5.053, 6.174], [5.044, 6.352, 10.352], [5.689, 0.572, 5.908], [8.088, 7.968, 6.772], [10.138, 7.206, 8.206], [9.6, 2.221, 11.278], [2.022, 5.65, 12.261], [5.932, 5.013, 10.195], [8.391, 1.663, 7.281], [3.562, 3.222, 10.121], [6.766, 9.087, 8.757], [2.854, 0.858, 5.954], [1.548, 0.157, 5.282], [4.211, 0.313, 5.238], [1.354, 0.682, 9.762], [0.435, 7.288, 9.596], [5.037, 3.258, 18.163], [4.951, 3.812, 10.739], [7.04, 4.952, 20.122], [2.331, 4.254, 10.094], [4.683, 4.481, 6.791], [8.471, 7.184, 17.004], [2.813, 6.598, 13.32], [5.014, 8.978, 10.665], [9.313, 2.307, 9.676], [3.076, 2.492, 6.029], [7.826, 4.398, 12.471], [0.051, 5.814, 10.445], [6.43, 4.784, 8.674], [10.389, 8.428, 10.53], [9.149, 4.119, 7.686], [5.042, 7.583, 11.448], [2.651, 0.53, 7.564], [5.465, 4.474, 15.84], [9.586, 7.378, 6.672], [9.504, 0.503, 5.247], [8.792, 3.213, 5.247], [6.974, 1.133, 5.057], [3.206, 1.978, 11.105], [6.045, 9.573, 6.402], [1.779, 1.136, 11.257], [5.433, 1.809, 6.945], [8.686, 4.574, 6.192], [8.952, 0.954, 12.04], [8.054, 10.217, 12.594], [1.673, 5.583, 10.69], [1.196, 0.878, 8.198], [6.83, 0.123, 13.582], [10.424, 8.464, 5.775], [8.895, 2.257, 22.207], [5.497, 10.008, 21.482], [10.648, 2.192, 20.292], [8.792, 6.261, 20.398], [10.627, 0.899, 24.033], [2.97, 3.752, 18.351], [7.004, 7.45, 20.32], [8.843, 4.829, 21.999], [8.228, -0.037, 17.323], [10.523, 3.668, 21.718], [10.666, 8.766, 21.712], [7.106, 8.855, 21.774], [7.127, 4.678, 25.422], [3.756, 4.89, 20.065], [5.378, 8.63, 25.786], [7.331, 2.25, 20.258], [5.378, 7.262, 24.316], [1.72, 4.782, 21.574], [3.622, 3.427, 23.836], [7.126, 6.145, 24.027], [10.63, 3.427, 23.839], [10.626, 4.676, 25.425], [3.624, 0.898, 24.031], [8.959, 0.971, 20.498], [5.374, 3.38, 25.786], [1.879, 8.626, 25.788], [8.946, 6.742, 18.469], [10.626, 6.146, 24.032], [1.898, 9.615, 16.397], [1.879, 3.38, 25.798], [1.876, 0.569, 25.848], [8.876, 0.573, 25.847], [3.887, 3.049, 14.143], [8.873, 5.824, 25.845], [7.134, 3.425, 23.839], [5.378, 0.571, 25.84], [10.694, 7.204, 20.4], [5.377, 2.012, 24.315], [7.134, 8.675, 23.833], [1.784, 0.888, 20.53], [1.876, 7.261, 24.313], [1.875, 5.823, 25.846], [8.877, 7.263, 24.314], [2.062, 6.364, 20.25], [1.948, 10.027, 22.005], [9.531, 1.593, 17.898], [8.741, 10.045, 21.876], [7.395, 6.031, 16.534], [10.627, 9.923, 25.419], [3.709, 8.905, 21.712], [1.986, 7.541, 22.116], [9.733, 7.324, 16.007], [3.628, 6.147, 24.031], [7.129, 9.926, 25.418], [10.629, 8.676, 23.832], [4.29, 0.324, 14.454], [7.127, 3.598, 21.715], [8.874, 7.539, 22.142], [1.876, 2.014, 24.322], [8.879, 2.016, 24.32], [3.626, 9.923, 25.418], [8.882, 3.381, 25.797], [7.673, -0.101, 19.285], [10.627, 10.139, 20.209], [3.626, 4.675, 25.423], [7.13, 0.897, 24.028], [7.928, 3.673, 17.862], [5.378, 5.823, 25.848], [8.88, 8.63, 25.789], [3.582, 3.56, 21.697], [3.626, 8.675, 23.831], [4.632, 9.875, 17.283], [2.933, 9.42, 17.975], [9.884, 10.291, 16.173], [5.449, 6.015, 18.507], [3.755, 7.544, 12.428], [3.415, 10.0, 19.905], [1.92, 2.265, 22.192], [2.237, 7.737, 18.383], [0.794, 9.641, 14.099], [1.906, 0.519, 18.403], [1.238, 2.758, 17.749], [6.779, 0.784, 16.376], [7.687, 8.611, 16.992], [5.549, 10.052, 15.415], [5.348, 4.909, 21.957], [8.384, 5.668, 13.303], [1.187, 6.432, 16.515], [5.279, 2.375, 22.033], [6.325, 4.61, 17.626], [9.055, 3.502, 12.044], [8.708, 7.329, 11.653], [6.361, 7.352, 12.328], [1.253, 1.438, 15.215], [5.444, 6.182, 20.526], [0.77, 0.956, 16.826], [1.634, 5.206, 18.627], [0.676, 2.266, 11.609], [9.904, 3.602, 18.132], [9.878, 4.531, 19.802], [3.232, 2.358, 19.972], [3.864, 7.398, 20.325], [5.462, 1.069, 19.594], [2.961, 4.406, 16.41], [6.364, 6.258, 14.438], [5.235, 1.816, 12.701], [3.795, 5.684, 14.285], [9.066, 9.121, 13.238]]}, "run_times": ["melt and quench of 2 cells with the learned potential PET-MAD, 64 runs (180 atoms): 2,250 to 5,180 s each on 4 vCPUs (AMD EPYC, Intel Xeon).", "r²SCAN relaxation, 128 runs (180 atoms): 137 to 967 s each on 16 vCPUs (AMD EPYC, Intel Xeon).", "HSE06 single point, 4 runs (180 atoms): 591 to 1,078 s each on 16 vCPUs (AMD EPYC, Intel Xeon)."]}